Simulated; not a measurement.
{"formula": "Y2W2O7", "space_group": "C2/m", "property": "magnetic ground state among collinear orders", "method": {"name": "r²SCAN+U (U = 3 eV on W)", "program": "dft", "known_error": "On oxides and halides with a U in our tests, it told rightly whether a magnet has a net moment or is an antiferromagnet in 158 of 184, missed measured ordered moments by 0.3 μB on average, and gave an order to 10 of 11 that really have none. Its competing phases and elements may have used one too. Put on one zero, their energies agreed within 0.13 meV per atom in nine of ten, but about one magnetic run in fifty ended in another state."}, "notes": ["The moments are spins alone, and a site's is that within a sphere whose radius is about 0.4 of its atom's shortest bond. That holds only a third to three quarters of a 4d or 5d ion's spin.", "A label such as W1 counts that element's sites, in the structure's order.", "The values with spin–orbit coupling rest on a further run, with no atom moved and the spins started along c. All the others leave it out.", "The gap in r²SCAN+U may be too narrow, but a U on Mo or W can also open a gap in a crystal that is really a metal.", "The magnetic orders were compared without spin–orbit coupling, which is strong on W, and can change which is lowest."], "caution": "Some of these results are doubtful; see the notes after them.", "values": {"magnetic_order": "antiferromagnetic", "kind_of_order_is_decided_in_this_method": false, "net_moment_μB_per_formula_unit": 0.0, "site_moments_μB": {"W1": [0.51, -0.51], "W2": [1.46, -1.46], "W3": [0.93, -0.93]}, "with_spin_orbit": {"sizes_of_spin_moments_μB": {"W": {"from": 0.49, "to": 1.44}}}, "without_it_on_the_same_k_points": {"sizes_of_spin_moments_μB": {"W": {"from": 0.51, "to": 1.46}}}, "list_of_orders": [{"order": "parallel spins", "energy_meV_per_magnetic_atom": 0}, {"order": "the ground state's order (spins opposed in half of the W2–W3 pairs at 3.61 Å, none of the W3–W3 pairs at 3.64 Å, half of the W1–W2 pairs at 3.66 Å and none of the W1–W3 pairs at 3.69 Å)", "energy_meV_per_magnetic_atom": 0.8}, {"order": "spins opposed in all of the W2–W3 pairs at 3.61 Å, none of the W3–W3 pairs at 3.64 Å, all of the W1–W2 pairs at 3.66 Å and none of the W1–W3 pairs at 3.69 Å", "energy_meV_per_magnetic_atom": 1.5}]}, "structure": {"cell": {"a": 12.416, "b": 7.274, "c": 7.307, "beta": 123.97}, "sites": [["Y", "2a", 0, 0, 0], ["Y", "2c", 0, 0, 0.5], ["Y", "4e", 0.25, 0.25, 0], ["W", "2b", 0, 0.5, 0], ["W", "2d", 0, 0.5, 0.5], ["W", "4f", 0.25, 0.25, 0.5], ["O", "4i", 0.1243, 0, 0.8749], ["O", "4i", 0.1628, 0, 0.3929], ["O", "4i", 0.4094, 0, 0.1522], ["O", "8j", 0.1199, 0.2929, 0.1621], ["O", "8j", 0.1309, 0.2753, 0.6039]], "relaxed_in": "r²SCAN+U (U = 3 eV on W)", "starting_structure": "a calculated one from the Alexandria database"}, "ground_state": {"method": "r²SCAN+U", "program": "dft", "energy_above_hull_meV_per_atom": 52}, "notes_on_the_results": {"notes": ["By their coarse meshes of k-points, the list's energies can be several meV off.", "One compound that might be among its lowest competing phases, W₈O₂₁ (from the Materials Project, space group Pbam, with 116 atoms in its primitive cell), went uncalculated, so the energy above the hull may be too low.", "Another structure of this formula, one from the Materials Project in space group I4_1/a, lies 5 meV per atom below the crystal.", "The lowest calculated mixture of competing phases rests on the fitted energy of W, with which that metal's compounds are usually off by 0.1 eV for each of its atoms, and seldom by over 0.3. Alloys and other metal-rich compounds of W are left out in r²SCAN+U, and one of them might lower the mixture.", "The magnetic order is undecided, since the lowest states are too close to rank with confidence. One of them has a net moment of 1.0 μB per formula unit, and the values are for another. Spins are opposed in half of the W2–W3 pairs at 3.60 Å and in none of the W3–W3 pairs at 3.64 Å.", "This is the lowest state found from 15 collinear starts. The list's distances and energies, per W, are from rougher runs with fewer k-points, on the structure relaxed from parallel spins. With the two compared states relaxed and with the full k-points, this state lies 7.4 meV per W below parallel spins. In the rougher runs, an opposed order at +1.5 meV per W has a gap in r²SCAN+U that is 0.29 eV wider than parallel spins'. The list leaves out further states, from +4.9 up.", "In its magnetic order, a distortion shifts atoms by up to 0.05 Å, which is averaged out in the structure that is given.", "The electrons with a U may settle in several states, and this is the lowest that a search found in this cell.", "The ground state's band edges weren't searched for again with spin–orbit coupling, so its gap with that may be too wide."]}}